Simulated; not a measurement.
{"formula": "ScMgRh4Al2", "space_group": "P4/mmm", "property": "electric field gradients and quadrupole couplings", "method": {"name": "r²SCAN", "program": "dft", "known_error": "In our tests on 74 crystals, 83 quadrupole couplings of various elements lay typically 10% from the measured ones, and within 25% four times in five, though small ones can be far off."}, "notes": ["The gradients are for atoms at rest. Vzz is the tensor's principal value of largest size. A coupling is the size of eQVzz/h, for the isotope's tabulated quadrupole moment Q (Stone, IAEA, INDC(NDS)-0833, 2021). A site's number counts its element's sites in the structure's order."], "caution": "Some of these results are doubtful; see the notes after them.", "values": {"sites": {"Sc": {"Vzz_1e21_V_per_m2": -0.17, "asymmetry": 0.0, "isotope": "45Sc", "quadrupole_coupling_size_MHz": 0.88, "highest_NQR_line_MHz": 0.189}, "Mg": {"Vzz_1e21_V_per_m2": 0.08, "asymmetry": 0.0, "isotope": "25Mg", "quadrupole_coupling_size_MHz": 0.386, "highest_NQR_line_MHz": 0.116}, "Rh": {"Vzz_1e21_V_per_m2": -1.95, "asymmetry": 0.48}, "Al1": {"Vzz_1e21_V_per_m2": -0.26, "asymmetry": 0.0, "Vzz_axis": "along c", "isotope": "27Al", "quadrupole_coupling_size_MHz": 0.932, "highest_NQR_line_MHz": 0.28}, "Al2": {"Vzz_1e21_V_per_m2": 0.32, "asymmetry": 0.0, "Vzz_axis": "along c", "isotope": "27Al", "quadrupole_coupling_size_MHz": 1.14, "highest_NQR_line_MHz": 0.341}}}, "structure": {"cell": {"a": 4.322, "c": 6.117}, "sites": [["Sc", "1a", 0, 0, 0], ["Mg", "1d", 0.5, 0.5, 0.5], ["Rh", "4i", 0, 0.5, 0.2537], ["Al", "1b", 0, 0, 0.5], ["Al", "1c", 0.5, 0.5, 0]], "relaxed_in": "r²SCAN", "starting_structure": "a calculated one from the Open Quantum Materials Database"}, "ground_state": {"method": "r²SCAN", "program": "dft", "energy_above_hull_meV_per_atom": 0, "magnetic_order": "none"}, "notes_on_the_results": {"notes": ["By Löwdin's projections, Al1's p orbital along the axis of Vzz holds 0.78 electrons, and the two across it 0.82 each on average; Al2's p orbital along the axis of Vzz holds 0.82 electrons, and the two across it 0.78 each on average. These counts move charge from anions to cations, so they compare only between sites with like neighbours, and to about 0.03 electron. In our tests an imbalance of under 0.2 electron followed the gradient poorly.", "At Sc, Mg and Rh, a coarser mesh of k-points may change the gradient by up to a quarter, or by 0.04 × 10²¹ V/m² where it is small."]}, "run_times": {"this_property": ["r²SCAN single point with electric field gradients (8 atoms, 3,528 k-points): 13 s on 16 vCPUs (AMD EPYC).", "r²SCAN single point with electric field gradients (8 atoms, 1,694 k-points): 20 s on 4 vCPUs (AMD EPYC).", "r²SCAN single point (8 atoms, 768 k-points): 17 s on 4 vCPUs (AMD EPYC).", "Together these used 5.9 vCPU-minutes."]}}